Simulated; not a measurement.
{"film": "amorphous In–Ga–Zn oxide (In:Ga:Zn = 4:1:1)", "defect": "one added H", "method": "Plane-wave PAW DFT in VASP 6.6.1, with the potentials In_d, Ga_d_GW, Zn, O and H, at 450 eV, in a periodic amorphous cell of about 72 metal atoms, made self-consistent at the one k-point (¼, ¼, ¼). Each run begins with a rough one in PBEsol, which in a charged cell gives a BRMIX warning, as it starts from neutral atoms. Every run is a single point at a structure that r²SCAN relaxed in our DFT code, in a cell that a learned potential had quenched. A defect's structure is a minimum from a search about one site. It needn't be the lowest there, nor its charge the stable one. The cell has one defect for about 100 O, and a uniform background cancels any charge. Its O are matched to the perfect film's by the least movement, which also names any vacant site, and a distance from the defect is from the nearest of that site and its H. r²SCAN and LAK are meta-GGAs, and HSE06 is a screened hybrid. A shift is a core electron's binding energy, as XPS sees it, less its element's mean in the perfect cell. An initial-state shift has no hole, and is that of the depth of r²SCAN's 1s level, for the metals too. A shift with the hole comes from the cost in total energy of taking an electron from one atom's O 1s, In 3d, Ga 2p or Zn 2p shell and out of the cell, while the valence electrons relax, without spin, and the atoms and the other core electrons are held. That cost less the 1s level's depth is set against its mean over eight O, or two atoms of that metal, drawn at random from the perfect cell, and the difference is added to the initial-state shift. A defect's cell is aligned with the perfect one on the levels of the half of the atoms that lie furthest from the defect. The atoms described are any hydroxyl's O, the nearest metal to any H on metal and, where electrons are trapped, the nearby metal or pair of metals whose spheres gain most s electrons in r²SCAN. Beside an H, those must also match the metals that hold the electrons in our DFT code. If that leaves no O or no metal, the most changed one is added, which is that within 4 Å whose 1s level the defect moves most, up or down. In, Ga and Zn count as bonded to O within 2.65, 2.35 and 2.5 Å, and to H within 2.45, 2.2 and 2.25, and H to O within 1.3.", "film's_making": "The film is modelled by 7 cubic, periodic and stoichiometric cells of 174 atoms, with no surface and no hydrogen of their own. A learned potential cooled each from a melt, at 10 K/ps from 1,900 to 700 K, at no pressure. 1 more of this film's cells was dropped for beginning to crystallise. r²SCAN relaxed the cells to zero pressure, though a cube keeps a shear stress of about 1 GPa, and aged them: it put a vacancy (neutral, and +2) or a proton at each O, or a hydride beside each metal atom, relaxed, undid that and relaxed again, and kept any form that was over 0.04 eV lower with no O–O or metal–metal bond. A wider search can still find lower ones. A sputtered or ALD film isn't made so, and its structure may differ.", "known_errors": "An initial-state shift can have the wrong sign beside a defect: in our first 450 or so defects, r²SCAN's hole added 0.4 to 1.0 eV at a hydroxyl, and took 0.3 to 1.0 eV from a metal with trapped electrons, 0.2 ± 0.1 from a hydride's metal and 0.1 ± 0.2 from an O beside a vacancy. Beside a charged defect that was alone, with no free carriers, the shifts would be roughly 0.2 eV higher for each positive charge and lower for each negative one, which can be 100% of them, and that isn't added. The few drawn atoms leave the zero of the shifts with a hole unsure by about 0.04 eV, or 8% of a shift of 0.5 eV. In five defects' cells, a cutoff of 600 eV or four k-points moved r²SCAN's shifts by at most 0.01 eV, or 2% of their mean size. Between gases, such shifts were within about 5% of those of PySCF with all electrons, though each metal had only two or three gases. No larger cell was tried, and no second code has repeated a film.", "lab_check": "Against hydroxyls' measured O 1s shifts in eight crystalline hydroxides and oxyhydroxides, r²SCAN's were 14% (0.16 eV) off on average, mostly too small, which passes our bar of 25%. LAK's and HSE06's were 12% off. In amorphous InGaZnO₄, ZnGa₂O₄ and ZnAl₂O₄, seven separations of O 1s from a metal's line, less the same in that metal's own oxide, were 92% (0.23 eV) off in r²SCAN, which misses that bar, though the sources themselves scatter by 0.1 to 0.3 eV. The shifts of metal–metal bonds in GaSe and InSe had the right sign and were 33% too small, but are too few for a test. No shift at a vacancy or a hydride was checked.", "series": "XPS shifts: added H atoms in amorphous In–Ga–Zn oxide (In:Ga:Zn = 4:1:1)", "cell": {"name": "cell 3, site 165", "atoms_with_no_defect": "In48 Ga12 Zn12 O102", "side_Å": 13.18, "film's_density_g/cm³": 6.37}, "charge": "−1", "hydrogen_is": "a hydroxyl", "atoms_within_4_Å_of_the_defect_or_described_below,_by_their_numbers_in_this_cell,_xyz_in_Å": "H 174: 0.00 0.00 0.00; O 165: 0.11 0.89 0.39; O 143: -0.63 -1.76 -0.07; Ga 53: 1.03 1.89 -0.94; In 21: -1.32 -0.95 1.83; O 100: 1.30 0.56 -2.11; In 2: -1.79 -0.96 -1.56; O 156: -2.55 0.05 0.28; Zn 65: -1.68 1.88 0.85; In 12: 1.28 -2.40 0.30; O 144: 0.68 -1.57 2.30; O 130: 2.84 -0.93 0.34; In 15: 2.26 -0.07 2.27; O 88: -1.40 0.88 2.85; O 152: 1.60 -2.51 -1.77; O 131: -0.08 3.35 -0.99; O 82: 2.38 2.69 0.02; In 42: 2.94 -0.78 -2.00; O 168: -2.11 0.46 -2.95; In 38: 0.48 1.89 3.20; O 107: -0.60 3.32 1.85", "about_this_form": ["Its H is bonded as at charge +1, and metals nearby trap the two further electrons. Except in Ga-rich films with no In, such forms nearly always lie over their site's form at +1 in HSE06, even with the Fermi level at the conduction edge."], "atoms": [{"line": "O 1s of atom 165", "is": "a hydroxyl's O", "neighbours_(and_how_many_O_each_metal_has)": "Ga at 1.90 Å (4 O), Zn at 2.10 Å (5 O); H at 0.977 Å", "from_the_defect_Å": 0.98, "in_the_perfect_film": "Ga at 1.88 Å (4 O), In at 2.24 Å (6 O), In at 2.27 Å (6 O), In at 2.58 Å (6 O)", "moved_from_there_Å": 0.96, "initial-state_shift_in_r²SCAN_eV": 0.62, "of_which_the_change_from_the_perfect_film_eV": 0.64, "shift_with_the_hole_eV": {"r²SCAN": 1.39, "LAK": 1.51, "HSE06": 1.35}}, {"line": "In 3d of atom 15", "is": "a metal with a share of the trapped electrons", "neighbours": "O at 2.15, 2.18, 2.19 and 2.28 Å; nearest metal In at 2.81 Å", "from_the_defect_Å": 3.21, "in_the_perfect_film": "O at 2.13, 2.14, 2.15, 2.18, 2.20 and 2.24 Å; nearest metal Ga at 3.10 Å", "moved_from_there_Å": 0.22, "s_electrons_gained_in_r²SCAN": 0.13, "initial-state_shift_in_r²SCAN_eV": 0.39, "of_which_the_change_from_the_perfect_film_eV": 0.5, "shift_with_the_hole_eV": {"r²SCAN": -0.27, "LAK": -0.28, "HSE06": -0.31}}, {"line": "In 3d of atom 38", "is": "a metal with a share of the trapped electrons", "neighbours": "O at 2.12, 2.16, 2.24, 2.46 and 2.51 Å; nearest metal In at 2.81 Å", "from_the_defect_Å": 3.75, "in_the_perfect_film": "O at 2.08, 2.13, 2.15, 2.18, 2.27 and 2.27 Å; nearest metal Ga at 3.13 Å", "moved_from_there_Å": 0.38, "s_electrons_gained_in_r²SCAN": 0.12, "initial-state_shift_in_r²SCAN_eV": 0.24, "of_which_the_change_from_the_perfect_film_eV": 0.46, "shift_with_the_hole_eV": {"r²SCAN": -0.42, "LAK": -0.43, "HSE06": -0.48}}], "other_atoms_within_4_Å": {"columns": "the atom (and its neighbours), its distance from the defect in Å, its initial-state shift in r²SCAN, and the change in that from the perfect film, in eV", "rows": ["O 143 (In3) 1.87 -0.07 0.05", "Ga 53 (4 O) 2.35 -0.12 -0.11", "In 21 (5 O, was 6 O) 2.45 0.16 0.25", "O 100 (In2Ga) 2.55 0.11 -0.12", "In 2 (5 O) 2.56 -0.03 -0.03", "O 156 (In3Zn) 2.56 -0.36 -0.26", "Zn 65 (5 O, was 4 O) 2.66 -0.39 -0.29", "In 12 (5 O) 2.74 -0.21 0.02", "O 144 (In4) 2.87 0.00 0.17", "O 130 (In3Zn) 3.00 0.03 0.08", "O 88 (In3Zn, was In3) 3.30 -0.26 0.43", "O 152 (In3Zn) 3.46 0.14 0.00", "O 131 (In2Ga, was In2GaZn) 3.49 -0.23 -0.60", "O 82 (In2Ga) 3.59 -0.07 0.03", "In 42 (6 O) 3.64 -0.01 0.07", "O 168 (In3) 3.66 -0.31 0.12", "O 107 (In2Zn2) 3.85 -0.27 -0.24"]}, "initial-state_shifts_in_r²SCAN_of_the_cell's_101_O_other_than_a_hydroxyl's": {"mean_change_from_the_perfect_film_of_the_11_within_4_Å_eV": -0.03, "greatest_eV": {"here": 0.82, "at_the_same_sites_in_the_perfect_film": 0.9}, "number_over_+0.8_eV": {"here": 1, "at_the_same_sites_in_the_perfect_film": 2}}, "rough_addition_to_the_shifts_beside_the_defect_if_it_were_alone,_with_no_background_or_free_carriers,_as_a_point_charge_in_the_film's_calculated_static_permittivity_eV": -0.19, "mean_seconds_for_one_hole_on_16_vCPUs,_with_the_last_two_starting_from_r²SCAN's_orbitals": {"the start in PBEsol": 299, "r²SCAN": 481, "LAK": 697, "HSE06": 2769}, "run_times": ["r²SCAN ground state, with core levels and field gradients, in VASP, 2 runs (174 to 175 atoms): 561 to 706 s each on 16 vCPUs (AMD EPYC, Intel Xeon).", "single points with a core hole in r²SCAN, then LAK, then HSE06, in VASP, 3 runs (175 atoms): 2,969 to 5,448 s each on 16 vCPUs (AMD EPYC, Intel Xeon).", "LAK ground state, with core levels and field gradients, in VASP (175 atoms): 978 s on 16 vCPUs (AMD EPYC).", "HSE06 ground state, with core levels and field gradients, in VASP (175 atoms): 4,046 s on 16 vCPUs (AMD EPYC)."]}